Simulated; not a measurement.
{"formula": "FeNi", "space_group": "P4/mmm", "property": "surface energy and work function", "of": {"face": "(1 0 0)", "terminations": ["Fe, with Ni at 1.26 Å beneath it as cut", "Ni, with Fe at 1.26 Å beneath it as cut"]}, "method": {"name": "r²SCAN on a slab", "program": "dft", "known_error": "In our r²SCAN tests on four faces of Fe and Ni, work functions were 0.25 to 1.0 eV too low, and Fe's mean surface energy matched measurement; other magnets' are untested."}, "notes": ["The slab was started in the crystal's magnetic order, and no other was tried at the face.", "The surface stress is rough: in our test on one face of a metal, it went from 0.8 to 1.9 N/m with the mesh and the thickness.", "The moments are sizes, for each element's outermost atoms, however deep those lie. Each is within a sphere whose radius is about 0.4 of its atom's shortest bond, so a change in that bond at the face changes the value by that alone.", "The cut breaks 45.0 Fe–Ni (2.51 Å), 11.3 Fe–Fe (2.51 Å) and 11.3 Ni–Ni (2.51 Å) bonds per nm², for the two new faces together.", "The slab's two sides differ, so its energy and stress are their means, and any pair of numbers is in the order of the terminations.", "The slab is bare and stoichiometric. A learned potential (PET-OMat) chose its cut and starting positions, from which r²SCAN relaxed it, with its middle held. A reconstruction may have been missed, and no other thickness was tried.", "The remaining notes are on the crystal's structure and ground state.", "r²SCAN can give a metal moments that are too large, or that the real one lacks, and can choose the wrong order."], "values": {"mean_surface_energy_J_per_m2": 2.57, "work_function_eV": [3.87, 4.32], "mean_tensile_surface_stress_averaged_over_directions_N_per_m": 1.0, "outer_atoms_move_out_from_slab_middle_A": [{"Fe": -0.12}, {"Ni": -0.1}], "moment_within_spheres_of_topmost_atoms_μB": [{"Fe": 3.09, "Ni": 0.79}, {"Fe": 3.03, "Ni": 0.9}], "their_moment_within_spheres_in_the_crystal_μB": [{"Fe": 2.95, "Ni": 0.76}, {"Fe": 2.95, "Ni": 0.76}]}, "structure": {"cell": {"a": 2.513, "c": 3.533}, "sites": [["Fe", "1a", 0, 0, 0], ["Ni", "1d", 0.5, 0.5, 0.5]], "relaxed_in": "r²SCAN", "starting_structure": "a measured one from the Crystallography Open Database", "slab": {"atoms": 12, "thickness_A": 15.1, "surface_cell": {"a": 2.51, "b": 3.53, "gamma": 90.0}}}, "ground_state": {"method": "r²SCAN", "program": "dft", "energy_above_hull_meV_per_atom": 0, "magnetic_order": "ferromagnetic"}, "notes_on_the_results": {"notes": ["Another cut of this face gives 2.67 J/m²."]}, "run_times": {"this_property": ["The learned potential PET-OMat, first guess at the structure, which DFT may not use (2 atoms): 11 s on 4 vCPUs (Intel Xeon).", "The learned potential PET-OMat, screening and relaxations of candidate slabs, 3 runs (at most 96 atoms): from 12 s (1 face) to 36 s (12 faces) on 16 vCPUs, summing to 73 s.", "r²SCAN relaxation in a fixed cell, 4 runs (spin-polarised, cell with vacuum): from 59 s (8 atoms, 225 k-points, 4 steps) to 7.6 min (24 atoms, 90 k-points, 4 steps) on 16 vCPUs, summing to 12 min.", "r²SCAN single point, 3 runs (spin-polarised, cell with vacuum): from 64 s (12 atoms, 352 k-points) to 7.7 min (24 atoms, 176 k-points) on 16 vCPUs (AMD EPYC), summing to 11 min.", "r²SCAN single point, 5 runs (spin-polarised): from 33 s (2 atoms, 9,196 k-points) to 2.9 min (8 atoms, 484 k-points, cell with vacuum) on 4 vCPUs (AMD EPYC), summing to 7.9 min.", "Together these used 6.9 vCPU-hours.", "These runs were for 4 cuts of its faces together."]}}